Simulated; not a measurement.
{"formula": "Ag2GaSnSe4", "space_group": "I-4", "property": "band gap", "method": {"name": "HSE06, without phonons or spin–orbit coupling", "program": "dft", "known_error": "In our tests HSE06 left no gap in two magnets that are measured to have one of about 1 eV or more."}, "notes": ["The calculation keeps the crystal's symmetry, so it could miss a gap that needs orbitals or charges to order, or atoms to pair."], "caution": "Some of these results are doubtful; see the notes after them.", "values": {"band_gap_eV": 0.0, "sizes_of_the_largest_moments_within_atomic_spheres_μB": {"Sn": 0.14, "Se": 0.11}}, "structure": {"cell": {"a": 6.05, "c": 11.8}, "sites": [["Ag", "2a", 0, 0, 0], ["Ag", "2c", 0, 0.5, 0.25], ["Ga", "2b", 0, 0, 0.5], ["Sn", "2d", 0, 0.5, 0.75], ["Se", "8g", 0.2267, 0.2408, 0.3844]], "relaxed_in": "r²SCAN+rVV10", "starting_structure": "a calculated one from the Alexandria database"}, "ground_state": {"method": "r²SCAN+rVV10", "program": "dft", "energy_above_hull_meV_per_atom": 103, "band_gap_eV": 0.0, "band_gap_with_spin_orbit_eV": 0.0, "magnetic_order": "ferromagnetic", "kind_of_order_is_decided_in_this_method": false}, "notes_on_the_results": {"notes": ["It isn't counted as a half-metal in HSE06: the majority spin has a gap of 1.14 eV, but the Fermi level lies at or beyond its lower edge.", "HSE06's run for the gap ends with other moments than the ground state's: the net moment per formula unit goes from 0.44 to 0.97 μB.", "The remaining notes are on the crystal's structure and ground state.", "The magnetic order is undecided, since no order with opposed spins was tried. DFT often gives a metal weak moments that the real one lacks, so this one's may not be real."]}, "run_times": {"this_property": ["HSE06 single point with band energies (8 atoms, 75 k-points, bands at 7 k-points, spin-polarised): 62 s on 16 vCPUs (AMD EPYC).", "PBEsol+U single point (8 atoms, 16 k-points, spin-polarised): 7 s on 4 vCPUs (AMD EPYC).", "HSE06 single point (8 atoms, 75 k-points, spin-polarised): 59 s on 16 vCPUs (AMD EPYC).", "Together these used 33 vCPU-minutes."]}}